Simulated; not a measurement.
{"defect": "a vacancy of O", "place": "7.8 Å from the electrode's outer plane at interface 1, in the amorphous Al₂O₃", "stack": "amorphous Al₂O₃ between TaN(001) electrodes with 4.8 more O per nm²", "series": ["A vacancy of O, in a stack of amorphous Al₂O₃ between TaN(001) electrodes with 4.8 more O per nm², by its depth"], "model": "The clean cell has 327 atoms and an area of 126 Å², with sides of 11.2 and 11.2 Å. It repeats the electrode and the oxide with no vacuum, so it's a shorted capacitor with two interfaces, whose outer planes of metal are 19.5 Å apart. The electrode is 5 atomic planes of stoichiometric rock-salt TaN(001). It has r²SCAN's lattice. The oxide has 6 O atoms beyond its formula for each interface. So thin a glass lies partly in layers along the electrodes. In r²SCAN this glass's bands lie about 0.4 eV higher in its middle than near its faces, which a charged defect feels, and which the given edges average out. The learned potential PET-MAD melted the oxide and cooled it over 19 ps to its bulk's density, with springs that kept the electrode whole and the layers from mixing. r²SCAN took the lowest of 3 such stacks, tried 28 local disturbances on it (none of the last round lowered it by over 0.06 eV), and relaxed its atoms and period. It is one model, and a real interface has many structures. A barrier comes from a straight line through the oxide's inner potentials, extended towards the metal, though in a glass they can bend. ", "method": "Plane-wave PAW DFT, with waves that fade out about a cutoff of 510 eV and end at 561, a shifted 2×2×1 k-mesh and 0.2 eV of Gaussian smearing, extrapolated to none. The meta-GGA r²SCAN and the screened hybrid HSE06 each relaxed all the atoms, and the meta-GGA LAK is a single point on r²SCAN's structures. Each functional's last run had a search for lower electronic states, and a free spin unless a note says otherwise. A hybrid gives the oxide the widest gap of these, and is the least suited to the metal. The learned potential PET-MAD relaxed 14 starts at this site. r²SCAN relaxed 4 of the resulting forms and the unrelaxed site, and then the lowest with its ions moved as for a higher and a lower charge. HSE06 began from r²SCAN's lowest, from any near rival of another charge, from the unrelaxed site, and with those moves if a level lay near the Fermi level. Before r²SCAN's lowest form was chosen, another learned potential relaxed 64 distortions of the best so far, which gave no new form to try. The lattice is the clean stack's. Every formation energy includes r²SCAN's step to a 4×4×1 mesh, which is +0.02 eV. The oxide's band edges are its bulk's in the same functional, lined up by the potential at its inner atoms. A glass's lie in the tails of its bands. The cell is neutral, so any charge on the defect comes from the electrodes, whose Fermi level sets it. Every value is for this cell's 8.0 × 10¹³ defects per cm², with no correction to a lone defect. Inside the oxide that density favours smaller charges, lowers a positive defect's levels and raises a negative one's. No value has vibrations or temperature.", "known_errors": "Against 10 measured barriers for electrons, in stacks with stoichiometric interfaces, HSE06 was 1.34 eV off on average (42% of their size), mostly too low. That failed our check, as it did no better between like cases than predicting no change. Against 8 measured barriers for electrons, in stacks with oxidised interfaces, HSE06 was 0.80 eV off on average (25% of their size), mostly too low. That failed our check, as it did no better between like cases than predicting no change. A defect's shift of the barrier had the measured sign in 9 of 9 cases in HSE06, as a median over sites, though 7 of those medians were under 0.1 eV. No formation energy or size of a shift was checked. Where this model's barriers differ from a real gate's, a defect inside the oxide can take another charge there, and its energy differs by about its charge times that. In r²SCAN, doubling the cell's area (at one k-point) lowered the formation energies of charged defects inside the oxide by 0.07 to 0.21 eV in HfO₂ (four cases, averaging 3.5% of their mean size) and by 0.4 to 0.5 eV in SiO₂ (three, 23%). It moved two in amorphous Al₂O₃ by −0.1 and +0.7 eV, the second of which had rebuilt the small cell's glass, and two at an interface by up to 0.06 eV. A harder search, from other random starts, agreed within 0.02 eV in 22 of 23 sampled cases, and lowered one O vacancy in a glass by 1.4 eV (23%). Both used only PET-MAD. Further starts from another learned potential lowered 5 of 50 cases by over 0.1 eV, by a median of 0.4 eV (19%) and up to 4.8, and the method says whether this case had those. No search annealed, so a lower form can still be missed, above all in a glass.", "notes": ["In HSE06 and r²SCAN the bonding also changed over 5 Å from the defect (Al236–O299 and Al236–O294), which is particular to this model, and the bands' shifts include that dipole. Atoms there moved by up to 0.9 Å, so in another cell the energy could differ by half an eV or more.", "By a continuum model that is good to about a factor of two, with a charge of +2 its periodic copies raise the formation energy by roughly 0.4 eV, against a lone defect's between the same electrodes."], "conventions": "A formation energy exchanges atoms with O₂ molecules. Edges and peaks count from the Fermi level, and the near atoms' places from the defect, with z rising through the oxide from interface 1 to 2. The barrier runs from the Fermi level to the oxide's conduction edge, and HSE06's is for its own relaxed stack. The bands' shift fades towards a far electrode because the two are shorted. A peak is one in the density of Kohn–Sham states on the oxide's atoms near the defect, between −5 and +2.8 eV, and isn't a charge transition level. An orbital of both spins that lay wholly on those atoms would count as two states. The defect's charge state counts from the clean site, and is inferred from the count of electrons, the spin and the electrode's gain of Bader electrons, where those agree. Other charge states are given if they were found within 0.7 eV in r²SCAN, or 0.35 in HSE06. The electrode's gain is a tenth to four fifths of the charge, since the oxide's polarisation offsets part of it, and its outer layer can take part. The energy of moving this site's O atom elsewhere is the vacancy's formation energy plus that of the O in its new place, in a separate cell with r²SCAN's structure, so the two don't interact. A negative scavenging energy means that the electrode's interior would take it. An O that is added at the interface often takes another's site and pushes that one along it or into the oxide, so its energy depends on this model's structure.", "the_site_in_the_clean_stack_in_r²SCAN": [{"atom": "O160", "bonds_angstrom": ["Al 1.79", "Al 1.84", "Al 1.88"], "bader_charge": -1.71}], "formation_energy_eV": {"HSE06": 5.45, "LAK": 6.34, "r²SCAN": 6.08}, "inferred_charge_state": {"HSE06": "+2", "LAK": "+2", "r²SCAN": "+2"}, "scavenging_energies_eV": {"between the electrode's inner atoms": {"HSE06": 4.98, "LAK": 4.88, "r²SCAN": 5.09}}, "moving_its_O_to_the_nearer_interface_eV": {"HSE06": 3.09, "LAK": 3.38, "r²SCAN": 3.19}, "agreement_of_the_functionals": {"formation_energy": "the same sign in all, with a spread of 0.89 eV, or 15% of its mean size"}, "relaxed_structure": {"HSE06": {"bonds_angstrom": {"Al306": {"O261": 1.77, "O220": 1.8, "O194": 1.86}, "Al185": {"O176": 1.78, "O219": 1.78, "O205": 1.79, "O304": 1.98, "O151": 2.25}, "Al244": {"O141": 1.79, "O176": 1.8, "O279": 1.85, "O312": 1.91, "O136": 2.21}}, "distances_across_the_vacancy_angstrom": {"Al185–Al244": {"now": 3.35, "clean": 2.83}, "Al306–Al185": {"now": 4.22, "clean": 3.23}, "Al306–Al244": {"now": 4.45, "clean": 3.27}}, "new_bonds_between_host_atoms_angstrom": {"Al157–O294": 1.84, "O159–Al251": 1.9, "O194–Al306": 1.86, "Al236–O299": 1.81}, "broken_bonds_angstrom": {"O141–Al251": 2.71, "Al157–O176": 3.28, "Al236–O294": 3.07}, "largest_move_of_a_host_atom_angstrom": {"within 5 Å": 0.94, "beyond": 0.86}, "near_atoms_angstrom": {"O176": [-1.28, -0.17, -1.37], "Al185": [0.29, 0.35, -2.02], "Al244": [-2.24, -0.04, 0.15], "O312": [-1.8, 1.77, 0.56], "O205": [0.47, 2.07, -1.54], "Al306": [1.74, 0.89, 1.9], "O277": [0.48, -2.63, 0.79], "O279": [-2.03, -0.22, 1.98], "O151": [0.36, -1.9, -2.09], "O304": [2.25, 0.43, -1.82], "O298": [2.32, -0.68, 1.71], "O220": [0.21, 1.38, 2.7], "O136": [-2.07, -2.22, -0.21], "O261": [2.23, 2.05, 0.66], "Al216": [-1.53, 1.5, 2.3], "Al257": [1.19, -2.83, -0.84], "Al188": [-1.57, -2.0, -2.04], "O219": [0.24, 0.5, -3.79], "O141": [-3.94, -0.23, -0.37], "O194": [2.6, 1.94, 3.19]}}, "r²SCAN": {"bonds_angstrom": {"Al306": {"O298": 1.69, "O261": 1.77, "O220": 1.8, "O194": 1.87}, "Al185": {"O176": 1.78, "O219": 1.79, "O205": 1.79, "O304": 1.99, "O151": 2.2}, "Al244": {"O176": 1.8, "O141": 1.8, "O279": 1.85, "O312": 1.91, "O136": 2.19}}, "distances_across_the_vacancy_angstrom": {"Al185–Al244": {"now": 3.34, "clean": 2.82}, "Al306–Al185": {"now": 4.2, "clean": 3.23}, "Al306–Al244": {"now": 4.45, "clean": 3.27}}, "new_bonds_between_host_atoms_angstrom": {"Al157–O294": 1.84, "O159–Al251": 1.92, "O194–Al306": 1.87, "Al236–O299": 1.82}, "broken_bonds_angstrom": {"O141–Al251": 2.65, "Al145–O246": 2.47, "Al157–O176": 3.23, "Al236–O294": 3.04}, "largest_move_of_a_host_atom_angstrom": {"within 5 Å": 0.92, "beyond": 0.9}}}, "other_minima_without_the_electronic_search": {"HSE06": [{"eV_higher": 1.37}], "r²SCAN": [{"eV_higher": 0.95}, {"eV_higher": 1.31, "spin_in_the_oxide_muB": 1.0}]}, "electrons": {"HSE06": {"oxide_edges_nearest_the_defect_in_the_clean_stack_eV": {"valence": -3.76}, "those_edges_as_the_layer_of_defects_shifts_them_eV": {"valence": -4.5, "conduction": 0.94}, "peaks_that_it_adds_in_that_gap": "none found", "bader_electrons_gained_by_the_electrode": 0.87, "bader_charges": {"Al306": 2.56, "Al185": 2.57, "Al244": 2.58}, "their_changes_from_the_clean_stack": {"Al306": -0.02, "Al185": -0.02, "Al244": -0.01}, "spin_on_the_near_atoms_muB": 0.0, "shift_of_the_oxide's_bands_eV_by_distance_from_that_interface": {"4 Å": -0.45, "7 Å": -0.68, "10 Å": -0.78, "13 Å": -0.6, "16 Å": -0.43}}, "LAK": {"oxide_edges_nearest_the_defect_in_the_clean_stack_eV": {"valence": -3.07}, "those_edges_as_the_layer_of_defects_shifts_them_eV": {"valence": -3.74, "conduction": 0.74}, "peaks_that_it_adds_in_that_gap": "none found", "bader_electrons_gained_by_the_electrode": 0.88, "bader_charges": {"Al306": 2.57, "Al185": 2.59, "Al244": 2.6}, "their_changes_from_the_clean_stack": {"Al306": -0.02, "Al185": -0.02, "Al244": -0.01}, "spin_on_the_near_atoms_muB": 0.0, "shift_of_the_oxide's_bands_eV_by_distance_from_that_interface": {"4 Å": -0.34, "7 Å": -0.59, "10 Å": -0.73, "13 Å": -0.57, "16 Å": -0.41}}, "r²SCAN": {"oxide_edges_nearest_the_defect_in_the_clean_stack_eV": {"valence": -2.95}, "those_edges_as_the_layer_of_defects_shifts_them_eV": {"valence": -3.6, "conduction": 0.77}, "peaks_that_it_adds_in_that_gap": "none found", "bader_electrons_gained_by_the_electrode": 0.85, "bader_charges": {"Al306": 2.57, "Al185": 2.58, "Al244": 2.59}, "their_changes_from_the_clean_stack": {"Al306": -0.02, "Al185": -0.02, "Al244": -0.01}, "spin_on_the_near_atoms_muB": 0.0, "shift_of_the_oxide's_bands_eV_by_distance_from_that_interface": {"4 Å": -0.34, "7 Å": -0.57, "10 Å": -0.71, "13 Å": -0.56, "16 Å": -0.4}}}, "run_times": ["search of the defect's forms with the learned potential PET-MAD, 3 runs (326 to 328 atoms): 526 to 902 s each on 16 vCPUs (AMD EPYC).", "relaxation with r²SCAN, 18 runs (327 to 328 atoms): 197 to 1,706 s each on 16 vCPUs (AMD EPYC, Intel Xeon).", "single point with r²SCAN, 8 runs (326 to 328 atoms): 277 to 1,722 s each on 32 vCPUs (AMD EPYC, Intel Xeon).", "relaxation with r²SCAN, 7 runs (326 atoms): 1,010 to 2,681 s each on 32 vCPUs (Intel Xeon).", "relaxations with a learned potential, and not DFT, 3 runs (326 to 328 atoms): 15 to 17 s each on one shared H100.", "single point with HSE06, 5 runs (326 to 328 atoms): 184 to 240 s each on one H200.", "relaxation with HSE06, 4 runs (326 to 327 atoms): 58 to 124 s each on one H200.", "single point with LAK, 4 runs (326 to 328 atoms): 797 to 2,837 s each on 32 vCPUs (AMD EPYC, Intel Xeon).", "survey of an interstitial's places with the learned potential PET-MAD, 2 runs (328 atoms): 178 to 303 s each on 16 vCPUs (AMD EPYC).", "single point with PBEsol, 3 runs (327 to 328 atoms): 501 to 1,352 s each on 32 vCPUs (AMD EPYC)."]}